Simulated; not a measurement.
{"title": "H₂O breaking the Ge–Si dimer bond of (*Ge)(*Si)(*SiH)Ge(OH), on Si₀.₅Ge₀.₅(100)-(2×1), with one H on each dimer atom, at site 5", "sort": "cleavage of a dimer bond", "process": "chemical etching, by neutral molecules or atoms in a vacuum, with no ions, light or solvent", "equation": "(*Ge)(*Si)(*SiH)Ge(OH) + H₂O(g) → (*Ge)(*Si)Ge(OH)₂ + *SiH₂", "notation": "A star marks an atom that is bound to the rest of the solid, a dot a dangling bond, and (g) one molecule or atom in the gas.", "surface": "Si₀.₅Ge₀.₅(100)-(2×1), with one H on each dimer atom. On the reacting Ge atom, OH took the place of H.", "molecules": ["H₂O, water"], "series": [{"series": "A molecule breaks one of a surface atom's bonds (the etchant: H₂O; the surface: Si₀.₅Ge₀.₅(100)-(2×1), with one H on each dimer atom; the site: 5; the bond: to *SiH (a dimer bond); the atom's end groups: (OH); the atom's bonds to the solid: 3)", "what_changes": "the proton's relay", "here": "none"}, {"series": "A molecule breaks one of a surface atom's bonds (the etchant: H₂O; the proton's relay: none; the surface: Si₀.₅Ge₀.₅(100)-(2×1), with one H on each dimer atom; the site: 5; the atom's end groups: (OH); the atom's bonds to the solid: 3; the kind of bond: one to the solid)", "what_changes": "the bond", "here": "to *SiH (a dimer bond)"}, {"series": "A molecule breaks one of a surface atom's bonds (the etchant: H₂O; the proton's relay: none; the surface: Si₀.₅Ge₀.₅(100)-(2×1), with one H on each dimer atom; the site: 5; the bond: to *SiH (a dimer bond); the atom's bonds to the solid: 3)", "what_changes": "the atom's end groups", "here": "(OH)"}, {"series": "A molecule breaks one of a surface atom's bonds (the etchant: H₂O; the proton's relay: none; the atom's end groups: (OH); the atom's bonds to the solid: 3; the kind of bond: one to the solid)", "what_changes": "the surface and its site, and where an atom has unlike bonds the one that breaks", "here": "Si₀.₅Ge₀.₅(100)-(2×1), with one H on each dimer atom; site 5; (*Ge)(*Si)(*SiH)Ge(OH); bond to *SiH (a dimer bond)"}, {"series": "A molecule breaks one of a surface atom's bonds (the etchant: H₂O; the proton's relay: none; the surface: Si₀.₅Ge₀.₅(100)-(2×1), with one H on each dimer atom; the site: 5; the atom's end groups at first: (OH); the kind of bond: one to the solid; the earlier steps' gas: H₂O)", "what_changes": "the number of earlier steps on that atom, and where an atom has unlike bonds the one that breaks", "here": "0, (*Ge)(*Si)(*SiH)Ge(OH), bond to *SiH (a dimer bond)"}], "method": {"slab": "The slab was cut from the bulk crystal, with 7 atomic layers and an H-capped back. The lowest 2 layers and their H are held. For this record DFT relaxed all but the 32 held atoms of the slab's 81 (Ge₂₈Si₂₈H₂₄O), in a periodic cell of 11.07 by 11.07 Å at 90° (1.22 nm²) that is 27.5 Å high. The cell's sides and the held atoms' places were set beforehand, with our DFT code, another plane-wave PAW code.", "dft": "Plane-wave PAW DFT in VASP 6.6.1, with a cutoff of 500 eV, a 2×2 mesh of k-points shifted from Γ by 0.5 and 0.5 of a step, Gaussian smearing of 0.01 eV and a dipole correction. Each gas is one molecule in a box, at the same cutoff. The PAW datasets are VASP's Ge_GW, Ge_d, H_GW, O_GW_new and Si, whose projectors are applied in real space on slabs. Of an element's two, the one with the d shell as valence is for its atoms in the bonds that the search named, those that leave, those bound to N, O or F before the step, and a gas's. Structures were converged on r²SCAN+rVV10's own forces, to 0.03 eV/Å unless a doubt says otherwise, by our optimiser, in which a learned potential only chooses the next point. Each energy is then a single point from a fresh start, with its total moment held at a whole number. Where a closed shell on a slab had orbitals that polarise easily, or a narrow gap, a start with opposed moments was tried too, and a triplet if that won, if the gap was narrow or, in r²SCAN+rVV10, if one atom had filled and empty levels close together. A molecule with a small gap was tried at other total moments. Other methods began from r²SCAN+rVV10's moments, and on a slab kept an open shell's total. The lowest state is given, and that search can miss a lower one. The values in HSE06-D3(BJ), rev-vdW-DF2 and RPBE are such single points on r²SCAN+rVV10's structures, and not those methods' own minima or saddles. RPBE has no dispersion term, so can put a state that dispersion binds, as it does a large adsorbed molecule, far too high. Short launches in RPBE start each run, seed its spins, and print the charges of r²SCAN+rVV10's orbitals, which they then hold still. Their energies and forces, of which VASP can warn, aren't used. HSE06's exact exchange is on VASP's coarser grid (PRECFOCK = Fast), which by an estimate puts about 1% of such cases off by 0.02 to 0.05 eV, or over 10% of a small value.", "search": "Paths were searched with the potential PET-MAD (PET-MAD-S 1.6, learned from r²SCAN without spin), with D3(BJ) added. From 1 choice of reacting atoms it relaxed 112 poses with the bonds half made, tried to climb from 16 of them to saddles, and drove the bonds from 10 other starts, and found 24 paths, repeats included. 4 of the lowest paths were then tried in DFT. The record gives one that runs downhill from the gas if there is one, and otherwise the lowest, preferring those without side reactions. Each saddle has a negative curvature in DFT, and was followed down on both sides. A lower path, or another reaction altogether, may exist. Any barrier between the gas and the path's start wasn't searched for in DFT. Beside those counts, a second search from 40 new starts, with another learned potential, offered DFT two further paths. The path that is given came from it. The lowest product was also sought by a second search, from new starts.", "clusters": "A value “on a cluster” is the slab's in HSE06-D3(BJ), plus the named method's less HSE06-D3(BJ)'s on H16Ge3O2Si6, which is cut from each structure around the reacting atoms, with H on its 12 cut bonds. A gas is its own cluster. Those runs are PySCF's, all-electron and scalar-relativistic (X2C), with density fitting and no counterpoise correction. The functionals are in x2c-TZVPPall with added diffuse functions, and the VV10 and rVV10 terms are evaluated on densities that were converged without them. Whatever the cluster leaves out, such as most of a molecule's binding by dispersion, stays the hybrid's. As a test of the cut, the change from r²SCAN+rVV10 to HSE06-D3(BJ) in the barrier differs by 0.01 eV between cluster and slab, or 1% of that value. In six steps of deposition, ωB97M-V's values on a cluster lay a mean 0.07 eV (6%) from its values on the whole slab in our DFT code, mostly binding more, and 0.19 eV (25%) for one adsorption.", "zero_point_terms": "They are harmonic, from the vibrations of 12 atoms at and around the reacting bonds, with all the others held. DFT's are from central differences of 0.03 Å, which soften the turning of an X–H, so that a free H₂'s or HF's reads up to about 200i cm⁻¹. "}, "known_errors": ["Where 17 saddles from the same search were set against experiments, mostly for small molecules on silicon and metals, r²SCAN+rVV10's energy from the gas was off by 0.38 eV on average (70% of their mean size), and too low in 16. Against seven measured activation energies of eliminations from silanes, halodisilanes and germanes in the gas, r²SCAN+rVV10 with zero-point terms was off by 0.18 eV on average (8%), and missed our mark on the changes between like reactions (0.28 eV off, or about 100% of their mean size). On those molecules ωB97M-V (7%) and CCSD(T) (5%) met our marks. The highest step of one atom's removal didn't predict the measured activation energies of eight whole etches of Si and SiO₂, and missed our mark. Three of those, all by halogens or their atoms, had a stage for which no path to a stable product was found, and the other five were off by 0.8 eV on average (about 80%). These checks, and any counts of repeated searches, are from calculations in our DFT code, another code. The quickest 26 of 28 steps that were searched afresh in both codes had the same sort of outcome, though in one a search found only a part of the path. Their r²SCAN+rVV10 barriers and other energies differed by a mean 0.018 eV (under 2%), and by at most 0.05 eV but for two reaction energies (0.13 and 0.28 eV), whose searches probably found different products. The other 2 weren't compared.", "In a random 44 steps with a whole barrier, a harder search from another seed moved that by a mean 0.04 eV (3%), and lowered no highest saddle by over 0.05 eV, but in two it found only a barrier 0.3 or 0.5 eV (5 or 48%) higher. Of eight with a partial or stray path, it lowered one by 1.05 eV (75% of those barriers' mean). Of 11 with no barrier, it gave a saddle in one. ", "Energies are electronic ones, extrapolated to no smearing, with no zero-point, thermal or entropy terms and no spin–orbit coupling. They hold for this slab and coverage, and the slab's size wasn't varied for this case."], "doubts": ["The alloy is one random arrangement, with each layer half Ge and every dimer Si–Ge, whereas Ge gathers at a real face."], "reacting_bonds": {"mechanism_searched": "The reacting Ge atom gains OH, and the Si atom from which it parts gains H.", "site_and_mechanism": "directly", "bonds_to_form": ["Ge54–O82", "Si55–H83"], "bonds_to_break": ["O82–H83", "Ge54–Si55"]}, "outcome": "One saddle was found on the path.", "values": [{"quantity": "barrier", "definition": "The energy of the saddle less that of the adsorbed complex. The path itself starts 0.10 eV above the latter, and no barrier between those two was calculated.", "eV": {"r²SCAN+rVV10": 1.41, "HSE06-D3(BJ)": 1.43, "rev-vdW-DF2": 1.31, "RPBE": 1.39, "ωB97M-V on a cluster": 1.49}, "agreement": "The slab's 3 methods with dispersion span 0.12 eV, or 9% of r²SCAN+rVV10's value.", "zero_point_term_to_add_eV": {"r²SCAN+rVV10": -0.03}}, {"quantity": "saddle's energy from the gas", "definition": "The energy of the saddle less that of the reactants apart. It's negative where the saddle lies below the gas's level.", "eV": {"r²SCAN+rVV10": 0.9, "HSE06-D3(BJ)": 0.97, "rev-vdW-DF2": 0.85, "RPBE": 1.36, "ωB97M-V on a cluster": 1.03}, "agreement": "The slab's 3 methods with dispersion agree on the sign, and span 0.12 eV, or 13% of r²SCAN+rVV10's value. RPBE, without dispersion, has the same sign as r²SCAN+rVV10.", "zero_point_term_to_add_eV": {"r²SCAN+rVV10": 0.05}}, {"quantity": "reverse barrier", "definition": "The energy of the saddle less that of the path's end.", "eV": {"r²SCAN+rVV10": 1.3, "HSE06-D3(BJ)": 1.23, "rev-vdW-DF2": 1.16, "RPBE": 1.13, "ωB97M-V on a cluster": 1.44}, "agreement": "The slab's 3 methods with dispersion span 0.14 eV, or 11% of r²SCAN+rVV10's value.", "zero_point_term_to_add_eV": {"r²SCAN+rVV10": 0.05}}, {"quantity": "adsorption energy", "definition": "The energy of the adsorbed complex less that of the reactants apart. It's negative where the gas binds, before it reacts. Only places near the reacting sites were searched.", "eV": {"r²SCAN+rVV10": -0.5, "HSE06-D3(BJ)": -0.46, "rev-vdW-DF2": -0.46, "RPBE": -0.03, "ωB97M-V on a cluster": -0.46}, "agreement": "The slab's 3 methods with dispersion agree on the sign, and span 0.04 eV, or 8% of r²SCAN+rVV10's value.", "zero_point_term_to_add_eV": {"r²SCAN+rVV10": 0.08}}, {"quantity": "reaction energy", "definition": "The energy of the path's end less that of the reactants apart. It's negative where the step releases energy. The product is the minimum in which this path ends, and may not be the lowest.", "eV": {"r²SCAN+rVV10": -0.4, "HSE06-D3(BJ)": -0.26, "rev-vdW-DF2": -0.31, "RPBE": 0.23, "ωB97M-V on a cluster": -0.41}, "agreement": "The slab's 3 methods with dispersion agree on the sign, and span 0.14 eV, or 35% of r²SCAN+rVV10's value. RPBE, without dispersion, has the opposite sign to r²SCAN+rVV10.", "zero_point_term_to_add_eV": {"r²SCAN+rVV10": 0.0}}], "rate_constants": {"about": "log₁₀ of rates in s⁻¹ over one saddle at one site, by harmonic transition-state theory. Each takes its method's energies, and r²SCAN+rVV10's quantum vibrations of the atoms that the zero-point terms cover, with those under 50 cm⁻¹ raised to that. The spread is that of the methods with dispersion. It isn't the whole error, since tunnelling, other paths, anharmonic motion and the other atoms' entropy are left out. None is given where a barrier is too low for the theory, or from a molecule that the method binds by under 3kT. They haven't been checked against measurements, and aren't rates of growth or etching.", "tables": [{"of": "From the gas over the saddle. It's for a free site and an ideal gas at 1 Torr, and holds while adsorbed molecules mostly desorb again. None is given where they would mostly fill the site.", "rates": [{"celsius": 25, "log10_per_second": {"r²SCAN+rVV10": -13.6, "HSE06-D3(BJ)": -14.7, "rev-vdW-DF2": -12.7, "RPBE": -21.4, "ωB97M-V on a cluster": -15.6}, "spread_in_decades": 2.9}, {"celsius": 250, "log10_per_second": {"r²SCAN+rVV10": -6.8, "HSE06-D3(BJ)": -7.4, "rev-vdW-DF2": -6.3, "RPBE": -11.2, "ωB97M-V on a cluster": -8.0}, "spread_in_decades": 1.7}, {"celsius": 600, "log10_per_second": {"r²SCAN+rVV10": -3.0, "HSE06-D3(BJ)": -3.4, "rev-vdW-DF2": -2.7, "RPBE": -5.7, "ωB97M-V on a cluster": -3.7}, "spread_in_decades": 1.0}]}, {"of": "From the adsorbed complex over the saddle. The molecule can desorb instead, so this doesn't rank gases by how readily they react.", "rates": [{"celsius": 25, "log10_per_second": {"r²SCAN+rVV10": -11.4, "HSE06-D3(BJ)": -11.7, "rev-vdW-DF2": -9.7, "RPBE": null, "ωB97M-V on a cluster": -12.7}, "spread_in_decades": 3.0}, {"celsius": 250, "log10_per_second": {"r²SCAN+rVV10": -1.5, "HSE06-D3(BJ)": -1.6, "rev-vdW-DF2": -0.5, "RPBE": null, "ωB97M-V on a cluster": -2.2}, "spread_in_decades": 1.7}, {"celsius": 600, "log10_per_second": {"r²SCAN+rVV10": 3.8, "HSE06-D3(BJ)": 3.7, "rev-vdW-DF2": 4.4, "RPBE": null, "ωB97M-V on a cluster": 3.4}, "spread_in_decades": 1.0}]}, {"of": "Backwards from the path's end over the saddle.", "rates": [{"celsius": 25, "log10_per_second": {"r²SCAN+rVV10": -10.7, "HSE06-D3(BJ)": -9.5, "rev-vdW-DF2": -8.3, "RPBE": -7.8, "ωB97M-V on a cluster": -13.0}, "spread_in_decades": 4.7}, {"celsius": 250, "log10_per_second": {"r²SCAN+rVV10": -0.8, "HSE06-D3(BJ)": -0.1, "rev-vdW-DF2": 0.6, "RPBE": 0.9, "ωB97M-V on a cluster": -2.1}, "spread_in_decades": 2.7}, {"celsius": 600, "log10_per_second": {"r²SCAN+rVV10": 4.4, "HSE06-D3(BJ)": 4.8, "rev-vdW-DF2": 5.3, "RPBE": 5.4, "ωB97M-V on a cluster": 3.7}, "spread_in_decades": 1.6}]}]}, "notes": ["A separate search over sites and conformers found no product of this equation alone that lies more than 0.05 eV below this path's."], "states": {"about": "All of these are r²SCAN+rVV10's, unless a key names another method. An atom's number is its place in the cell, and a bonded neighbour is any atom within about 1.3 times the sum of the covalent radii, which at a saddle can be a mere contact. Energies count from the surface before the step, with any arriving gas far away. An imaginary wavenumber is from DFT's curvature along a direction that the optimiser's model gave, so its size is roughly a lower limit. Stiff vibrations are the harmonic ones above 1300 cm⁻¹, of the atoms around the reacting bonds alone. A slab's gap and edges are those of the whole thin slab at its k-points, surface states and underside included, so they aren't the material's own. Those points omit Γ, so they can overstate even the slab's gap, and serve only to compare states. Where a molecule has no bound empty level, its LUMO is a state of its box. The dipole is the whole cell's, and is positive where its positive end is on top. Bader's charges are left out where their basins were doubtful, and on a slab with covalent bonds between like atoms, where their signs can mislead. Hirshfeld's are on another scale, and are usually several times smaller. ", "in_order": [{"state": "the surface before the step", "is": "a minimum", "lengths_Å": {"Ge54–Si55": 2.48}, "stiff_vibrations_per_cm": [2152, 3798], "bonded_neighbours_Å": {"Ge54": "O80 1.81, Si43 2.40, Si55 2.48, Ge46 2.45", "Si55": "H78 1.49, Si47 2.35, Si48 2.36, Ge54 2.48"}, "hirshfeld_charges_e": {"Ge54": 0.17, "Si55": 0.06}, "gap_eV": {"r²SCAN+rVV10": 1.65, "HSE06-D3(BJ)": 2.04}, "band_edges_from_the_vacuum_eV": {"r²SCAN+rVV10": {"highest_filled": -5.05, "lowest_empty": -3.4}, "HSE06-D3(BJ)": {"highest_filled": -5.27, "lowest_empty": -3.23}}, "dipole_e_Å": 0.0}, {"state": "the arriving gas", "is": "a molecule of H₂O", "lengths_Å": {"O82–H83": 0.96}, "stiff_vibrations_per_cm": [1629, 3778, 3882], "bonded_neighbours_Å": {"O82": "H83 0.96, H84 0.96", "H83": "O82 0.96"}, "hirshfeld_charges_e": {"O82": -0.31, "H83": 0.15}, "homo_lumo_gap_eV": {"r²SCAN+rVV10": 7.19, "HSE06-D3(BJ)": 7.95}}, {"state": "the adsorbed complex", "is": "a minimum off the path, the lowest that was found with the gas whole, which may lie at another site", "energy_eV": -0.5, "lengths_Å": {"O82–H83": 0.96, "H84–O80": 1.79, "H84–Ge54": 2.92}, "stiff_vibrations_per_cm": [1641, 2153, 3469, 3793, 3815], "bonded_neighbours_Å": {"Ge54": "O80 1.83, Si43 2.39, Si55 2.47, Ge46 2.44", "O80": "H81 0.96, Ge54 1.83", "O82": "H83 0.96, H84 0.98", "H83": "O82 0.96", "H84": "O82 0.98"}, "hirshfeld_charges_e": {"Ge54": 0.17, "O80": -0.28, "O82": -0.28, "H83": 0.14, "H84": 0.1}, "gap_eV": {"r²SCAN+rVV10": 1.65, "HSE06-D3(BJ)": 2.04}, "dipole_e_Å": 0.1}, {"state": "the path's start", "is": "a minimum", "energy_eV": -0.4, "lengths_Å": {"Ge54–O82": 3.39, "Si55–H83": 4.31, "O82–H83": 0.96, "Ge54–Si55": 2.47}}, {"state": "the saddle", "is": "a saddle", "energy_eV": 0.9, "lengths_Å": {"Ge54–O82": 2.13, "Si55–H83": 2.31, "O82–H83": 1.0, "Ge54–Si55": 3.25}, "angles_deg": {"H83–O82–Ge54": 95, "Si55–Ge54–O82": 69, "O82–H83–Si55": 146, "Ge54–Si55–H83": 48}, "stiff_vibrations_per_cm": [1500, 2063, 3045, 3697, 3764], "bonded_neighbours_Å": {"Ge54": "O80 1.83, O82 2.13, Si43 2.38, Ge46 2.43", "Si55": "H78 1.51, Si47 2.34, Si48 2.34", "O82": "H84 0.97, H83 1.00, Ge54 2.13", "H83": "O82 1.00"}, "hirshfeld_charges_e": {"Ge54": 0.26, "Si55": -0.04, "O82": -0.18, "H83": 0.1}, "gap_eV": {"r²SCAN+rVV10": 1.64, "HSE06-D3(BJ)": 2.05}, "dipole_e_Å": 0.26}, {"state": "the path's end", "is": "a minimum", "energy_eV": -0.4, "lengths_Å": {"Ge54–O82": 1.8, "Si55–H83": 1.48, "O82–H83": 2.49, "Ge54–Si55": 4.26}, "stiff_vibrations_per_cm": [2156, 2227, 3766, 3779], "bonded_neighbours_Å": {"Ge54": "O82 1.80, O80 1.81, Si43 2.39, Ge46 2.43", "Si55": "H83 1.48, H78 1.49, Si47 2.35, Si48 2.36", "O82": "H84 0.96, Ge54 1.80", "H83": "Si55 1.48"}, "hirshfeld_charges_e": {"Ge54": 0.3, "Si55": 0.12, "O82": -0.31, "H83": -0.07}, "gap_eV": {"r²SCAN+rVV10": 1.72, "HSE06-D3(BJ)": 2.12}, "dipole_e_Å": 0.06}]}, "structures": {"about": "Positions in Å of the reacting groups and the atoms that hold them, with the vacuum along +z. The minima and saddles are r²SCAN+rVV10's. The slab is periodic in its plane, so two bonded atoms may be printed a cell apart.", "the path's start": "Si43 4.10 9.79 13.86; Ge46 1.27 6.96 13.91; Si47 -1.29 9.62 13.92; Si48 1.45 12.36 13.86; Ge54 2.25 8.87 15.07; Si55 0.48 10.60 15.10; H78 0.13 10.97 16.50; O80 2.80 8.45 16.77; O82 2.69 11.05 17.63; H83 3.46 11.33 18.13; H84 2.78 10.08 17.55", "the saddle": "Si43 4.14 9.82 13.79; Ge46 1.22 6.91 13.91; Si47 -1.27 9.66 13.97; Si48 1.40 12.34 13.85; Ge54 2.73 8.41 15.09; Si55 0.42 10.70 15.20; H78 -0.27 11.45 16.31; O80 4.03 7.36 15.83; O82 2.30 8.95 17.10; H83 1.70 9.71 16.85; H84 3.10 9.31 17.51", "the path's end": "Si43 4.15 9.78 13.82; Ge46 1.28 6.91 13.93; Si47 -1.33 9.65 13.94; Si48 1.42 12.40 13.83; Ge54 2.89 8.25 15.16; Si55 -0.14 11.25 15.18; H78 -1.14 12.27 15.58; O80 4.20 7.18 15.79; O82 2.09 8.84 16.65; H83 0.48 10.72 16.42; H84 2.58 9.57 17.06"}, "run_times": ["relaxations with the learned potential PET-MAD and D3(BJ) (81 atoms): 46 s on 8 vCPUs (AMD EPYC).", "search for the step's paths with the learned potential PET-MAD and D3(BJ) (84 atoms): 2,137 s on 16 vCPUs (AMD EPYC).", "starts for a second search with the learned potential PET-MAD and D3(BJ) (84 atoms): 274 s on 8 vCPUs (AMD EPYC).", "searches for saddles and their ends with a learned potential, and not DFT (84 atoms): 103 s on one shared H100.", "single points on a second search's paths with the learned potential PET-MAD and D3(BJ) (84 atoms): 47 s on 4 vCPUs (Intel Xeon).", "search for the lowest product with the learned potential PET-MAD and D3(BJ) (84 atoms): 373 s on 16 vCPUs (AMD EPYC).", "first guesses at the step's saddles with the learned potential PET-MAD and D3(BJ) (84 atoms): 383 s on 16 vCPUs (AMD EPYC).", "relaxations with a learned potential, and not DFT (84 atoms): 28 s on one shared H100.", "checks of the proposed structures with the learned potential PET-MAD and D3(BJ) (84 atoms): 16 s on 8 vCPUs (AMD EPYC).", "single points of a molecule or a capped cluster in HSE06-D3(BJ), ωB97M-V, r²SCAN+rVV10, in a triple-zeta basis, in PySCF, 4 runs (24 to 27 atoms): 243 to 366 s each on 16 vCPUs (AMD EPYC, Intel Xeon).", "single points of a molecule or a capped cluster in HSE06-D3(BJ), ωB97M-V, r²SCAN+rVV10, in a triple-zeta basis, in PySCF (3 atoms): 12 s on 8 vCPUs (AMD EPYC)."]}